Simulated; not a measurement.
{"formula": "CaMgSi2O6", "space_group": "C2/c", "property": "relaxed structure and ground state", "method": {"name": "PBE0", "program": "dft", "in_general": "The crystal is relaxed with density functional theory in a plane-wave PAW code, using PBE0, a hybrid functional with a quarter of exact exchange, with spin. DFT starts from a learned potential's guess (PET-MAD or PET-OMat) where that lies near the starting structure, and from the starting structure too where the guess goes far. A few collinear magnetic orders are tried wherever a moment survives, and the relaxation keeps the starting symmetry unless such an order lowers it. All this is at 0 K, for perfectly ordered crystals, without zero-point energy, spin–orbit coupling, a Hubbard U or long-range dispersion forces. Here r²SCAN relaxes each crystal first and searches its magnetic orders. PBE0 then relaxes it again on a coarser k-mesh, and its energy is corrected to the usual mesh by the change that r²SCAN shows between the two. In HSE06, where we tested it, that leaves an error of about 2 meV per atom in an insulator, and up to 20 in a metal. Where both functionals give a crystal no moments and a gap of over 0.15 eV, and r²SCAN shows that the coarser mesh displaces its structure, that is corrected in the same way."}, "structure": {"cell": {"a": 9.782, "b": 8.938, "c": 5.269, "beta": 106.26}, "sites": [["Ca", "4e", 0, 0.2012, 0.25], ["Mg", "4e", 0, 0.5921, 0.25], ["Si", "8f", 0.2136, 0.093, 0.7685], ["O", "8f", 0.1159, 0.4124, 0.1426], ["O", "8f", 0.1378, 0.2492, 0.6807], ["O", "8f", 0.1503, 0.016, 0.0006]], "relaxed_in": "PBE0", "starting_structure": "a measured one from the Crystallography Open Database", "before_relaxation": {"space_group": "C2/c", "cell": {"a": 9.74, "b": 8.917, "c": 5.25, "beta": 105.87}, "sites": [["Ca", "4e", 0, 0.1985, 0.25], ["Mg", "4e", 0, 0.5919, 0.25], ["Si", "8f", 0.2138, 0.0932, 0.7706], ["O", "8f", 0.1155, 0.4131, 0.1419], ["O", "8f", 0.1391, 0.2502, 0.6822], ["O", "8f", 0.1493, 0.0174, 0.0046]]}}, "values": {"volume_Å3_per_atom": 11.06, "density_g_per_cm3": 3.25, "formation_energy_eV_per_atom": -3.056, "band_gap_eV": 7.73, "least_direct_gap_eV": 7.73, "magnetic_order": "none"}, "measured": ["Measured at an unlisted temperature: a = 9.740 Å, b = 8.917 Å, c = 5.250 Å and β = 105.87° (Thompson and Downs, American Mineralogist, 2007; COD 1000007). The relaxed volume is 0.8% larger. In the measured cell, the relaxed fractional coordinates put every atom within 0.03 Å of its measured place."], "notes_on_the_results": {"notes": ["Relaxed CaMgSi₂O₆: space group C2/c, 20 atoms in the primitive cell, 11.06 Å³ per atom, 3.25 g/cm³", "Neighbours: Ca has 8 O at 2.33 to 2.78 Å. Mg has 6 O (4 at 2.06 and 2 at 2.13 Å) [MgO₆ octahedron, angles 82 to 94°]. Si has 4 O at 1.59 to 1.68 Å [SiO₄ tetrahedron, angles 103 to 118°]. O1 has 1 Si at 1.60 Å, 2 Mg at 2.06 and 2.13 Å and 1 Ca at 2.35 Å. O2 has 1 Si at 1.59 Å, 1 Mg at 2.06 Å and 1 Ca at 2.33 Å. O3 has 2 Si at 1.67 and 1.68 Å (137° apart) and 2 Ca at 2.57 and 2.78 Å. The shortest Ca–Si distance is 3.09 Å, Mg–Mg 3.11 Å, Si–Si 3.12 Å, Mg–Si 3.21 Å and Ca–Mg 3.22 Å.", "Formation energy: −3.056 eV per atom, from fcc Ca (space group Fm-3m), hcp Mg (space group P6_3/mmc), Si (space group Fd-3m) and O₂ molecules.", "Magnetism: no moments.", "r²SCAN had relaxed the crystal to 10.99 Å³ per atom.", "Band gap (PBE0): 7.73 eV, direct, at Γ. On this structure r²SCAN's gap is 5.93 eV, and direct."]}, "run_times": {"this_calculation": ["r²SCAN single point, 2 runs (20 atoms): 3 s (12 k-points) and 43 s (45 k-points, spin-polarised) on 4 vCPUs.", "r²SCAN single point, 2 runs (20 atoms, 168 k-points): 4 to 6 s each on 16 vCPUs (AMD EPYC).", "r²SCAN relaxation (20 atoms, 45 k-points, 7 steps): 24 s on 16 vCPUs (Intel Xeon).", "PBE0 relaxation (20 atoms, 12 k-points, 6 steps): 61 s on 16 vCPUs (AMD EPYC).", "r²SCAN single point with band energies (20 atoms, 45 k-points, bands at 105 k-points): 6 s on 16 vCPUs (AMD EPYC).", "r²SCAN single point with band energies (20 atoms, 45 k-points, bands at 6 k-points): 5 s on 4 vCPUs (AMD EPYC).", "PBE0 single point (20 atoms, 30 k-points): 21 s on 16 vCPUs (AMD EPYC).", "Together these used 36 vCPU-minutes."]}}